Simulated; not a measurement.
{"fragment": "Rh(acac)(cod)", "formula": "RhC13H19O2", "covered_by": "CO*, 13 in the cell, or 7.3 a nm²", "abbreviations": {"acac": "acetylacetonate, C5H7O2", "cod": "1,5-cyclooctadiene, C8H12"}, "face": "Rh(211)", "about": "Part of a network of reactions for the thermal atomic layer deposition of Rh on itself. The slab was cut from the crystal at rev-vdW-DF2's lattice (a = 3.811 Å), and is 8.4 Å thick, with its lowest 50% of atoms held. It has (111) terraces three atoms wide, between (100) steps. In rev-vdW-DF2's tests of this slab with Cl, CO and an adatom, a finer k-mesh than the energies' moved an energy of adsorption by up to 0.02 eV (1.3%), a wider cell (where the site was the same) by 0.006 eV (0.4%), and more held layers by 0.03 eV (1.7%), where the percentages are of those energies' mean size. The clean slab has no moment in rev-vdW-DF2, but r²SCAN+rVV10 has a magnetic state that is 2 meV an atom lower, which isn't used.", "method": "Plane-wave PAW DFT in our DFT code. rev-vdW-DF2 made the structures and vibrations, from starts that learned potentials proposed, and r²SCAN+rVV10, optB88-vdW and RPBE are single points on those structures. optB88-vdW is close kin to rev-vdW-DF2, so their agreement shows little. RPBE has no dispersion, so it binds large fragments too weakly, to the slab and to each other. A star marks what is adsorbed. Energies are electronic, with no zero-point energy unless they say so. PET-MAD ran with D3 dispersion. The slab is Rh120, with its lowest 60 atoms held, in a cell of 1.78 nm² by 30 Å, with a dipole correction. Its k-mesh is 2×2 shifted for structures and 2×2 shifted for energies, which are extrapolated from a Gaussian smearing of 0.2 eV. Each energy had a search for lower electronic states. rev-vdW-DF2's also tested for a magnet, and the other methods have spin only where it found one. In a bond or a structure the slab's atoms are marked (s) and the layer's (l), and z is from the slab's highest atom under the layer alone. Atoms count as bonded within 1.22 times the sum of their covalent radii plus 0.1 Å, and hollows of different stacking aren't told apart. Wavenumbers are with the slab held still, so by the reduced mass the stretch of a bond to one of its atoms is too low, by up to about half where that atom is much the lighter. The layer is held still too, so the stretch of a heavy atom's bond to one of its light atoms can be several times too low. The layer's copies are spectators, and whatever the equation names is added to them. Every structure has that same count, which stay whole on the slab but are arranged anew, and its energy is taken against the layer alone, as its own search arranged it, which needn't be the lowest way. What is added can squeeze the spectators into the rest of a small cell, which can cost more than on a wide face at this coverage. Only a metal atom that is added, bare or in a complex, may bond to spectators, and not if one of its ligands is their like. Any other bond to one counts as another species, and so as another step. Whether such a layer would form, or last at a process's temperature, isn't tested here.", "the_layer_alone_in_rev-vdW-DF2": {"copies_by_their_bonds": {"C to 2 Rh": 9, "C to 3 Rh": 4}}, "known_errors": ["Against 9 binding energies of H, O and small molecules on Ru, Rh and Ir, derived from measurements, the mean absolute error was 0.33 eV (29% of the mean size) in rev-vdW-DF2, 0.49 (43%) in r²SCAN+rVV10, 0.33 (29%) in optB88-vdW and 0.29 (25%) in RPBE. In rev-vdW-DF2, all of them were too strong. RPBE's error is mostly that of NH₃ and two alkanes, which it binds too weakly or not at all. In rev-vdW-DF2, 7 differences between them of over 0.2 eV (0.61 on average) were 25% off, and 100% had the right sign. So rev-vdW-DF2 missed our pass mark (0.2 eV and 25%, with differences under 50% off and 85% right in sign). Trends between faces are barely tested. No measured case had a halogen, a precursor or a large ligand, or was on Mo or a compound.", "In all 26 whole reactions that were checked against tabulated enthalpies (of metal halides, carbonyls and RuO₄), all four methods put the way from the gaseous precursor to the film too far uphill, by a mean 1.6 to 1.9 eV a molecule (47% to 57% of the mean size). Their spread doesn't show this error, and how it's shared among the steps is unknown.", "That check is of clean faces. Among spectators only two values were checked, water's binding among O on Ru and CO's barrier to burning among O on Rh (with 0.44 of a layer, against the measured 0.5), and the mean absolute error was 0.18 eV (20% of the mean size) in rev-vdW-DF2, 0.33 (37%) in r²SCAN+rVV10, 0.18 (21%) in optB88-vdW and 0.27 (30%) in RPBE. These are too few for a pass.", "A lower arrangement may exist. A fragment that is no step's reactant has seldom had such a start.", "Of 161 random states and tops on covered faces, a search twice as long from another seed found one lower by over 0.1 eV for 29 (18%), by 1.12 eV at most, and only a higher one for 25. It found one for 1 of the 2 that had none.", "In 14 random cases with no spin in the narrower cells, VASP's r²SCAN+rVV10 gave the saddles' heights over their two ends within 0.008 eV of this program's on average (1.0% of their mean size), and 0.04 eV at worst."], "search": "The learned potential PET-MAD relaxed 56 starts, and then 64 changes to the lowest. The starts brought the free molecule down onto the layer or into a hole in it, or took its poses from the clean face, so a lower form may lie behind a barrier. One more had DFT's state on the clean face, held while the spectators settled. Another learned potential relaxed the lowest again. DFT relaxed 7 of the proposed structures. The given state is from one that was taken from the path of a step.", "reaction": "Rh(acac)(cod)(g) → Rh(acac)(cod)*", "its_energy_eV": {"covered": {"rev-vdW-DF2": -2.04, "r²SCAN+rVV10": -2.67, "optB88-vdW": -2.22, "RPBE": 2.09, "range": "4.76 eV, 211% of their mean size (0.63 eV without RPBE)", "signs": "differ, but only by RPBE's"}, "clean": {"rev-vdW-DF2": -3.51, "r²SCAN+rVV10": -4.26, "optB88-vdW": -3.45, "RPBE": -0.16}}, "rise_from_the_clean_face_eV": {"rev-vdW-DF2": 1.47, "r²SCAN+rVV10": 1.59, "optB88-vdW": 1.24, "RPBE": 2.24, "range": "1.00 eV, 61% of their mean size (0.35 eV without RPBE)", "signs": "agree"}, "entrance": "PET-MAD pressed the molecule through the layer onto the slab and lifted it off in several ways, and DFT relaxed only the highest point of the lowest one or two, with the height of its centre held and springs that keep its bonds from stretching far, which can raise it. A point whose layer then moved by over 0.8 Å is passed over, so the easiest way in may be lower. It lay 5.0 Å from the slab, and at -0.68 eV against the free molecule in rev-vdW-DF2. So no clear barrier over the gas was seen, but the potential may hide one further in. The layer moved by up to 0.4 Å in that relaxation, so a point further in may lie higher.", "in_rev-vdW-DF2": {"bonded": "Rh to 3 Rh; O to 1 Rh (×2); C to 1 Rh (×2)", "bonded_on_the_clean_face": "Rh to 5 Rh; C to 1 Rh (×4); O to 1 Rh (×2); H to 1 Rh", "bonds_to_the_slab_Å": {"Rh1–Rh(s)": [2.73, 2.9, 2.96], "O7–Rh(s)": [2.13], "C8–Rh(s)": [2.16], "C10–Rh(s)": [2.29], "O15–Rh(s)": [2.04]}, "own_bonds_Å": {"C2–C6": 1.5, "C6–O7": 1.26, "C6–C8": 1.47, "C8–C10": 1.46, "C10–C11": 1.5, "Rh1–O15": 2.12, "C10–O15": 1.35, "Rh1–C16": 2.16, "Rh1–C18": 2.18, "C16–C18": 1.41, "C18–C20": 1.51, "C20–C23": 1.54, "Rh1–C26": 2.14, "C23–C26": 1.52, "Rh1–C28": 2.13, "C26–C28": 1.41, "C28–C30": 1.5, "C16–C33": 1.51, "C30–C33": 1.54}, "bader_charge_e": 0.32, "bader_charges_e": {"Rh1": 0.46, "C2": -0.01, "C6": 0.85, "O7": -1.08, "C8": -0.11, "C10": 0.55, "C11": 0.04, "O15": -1.03, "C16": -0.09, "C18": -0.06, "C20": 0.05, "C23": 0.05, "C26": -0.07, "C28": -0.08, "C30": 0.04, "C33": 0.05}, "work_function_eV": {"the_layer_alone": 6.81, "with_it": 5.3}, "wavenumbers_cm-1": "49 60 66 77 89 104 110 113 144 164 166 171 177 197 228 229 240 248 258 260 307 333 344 369 393 438 453 471 497 501 547 563 585 638 657 686 764 773 802 803 817 852 858 880 894 924 933 953 962 970 974 992 996 1000 1001 1053 1079 1145 1146 1156 1168 1188 1197 1212 1219 1229 1277 1283 1313 1326 1328 1338 1355 1358 1366 1401 1411 1413 1418 1430 1432 1441 1455 1460 1477 1523 2911 2926 2939 2940 2946 2948 2958 2986 2990 2996 3002 3028 3028 3036 3041 3045 3056 3077 3083", "to_the_nearest_spectators_Å": ["H13–O(l) 2.22", "H4–O(l) 2.23", "H21–O(l) 2.25"], "structure_Å": "Rh1 0.00 0.00 1.93; C2 -0.89 -3.98 3.23; H3 -0.33 -3.78 4.16; H4 -0.91 -5.08 3.10; H5 -1.93 -3.63 3.31; C6 -0.21 -3.39 2.04; O7 -0.90 -2.79 1.18; C8 1.25 -3.53 1.99; H9 1.59 -4.40 2.57; C10 2.14 -2.40 2.13; C11 3.29 -2.48 3.11; H12 3.00 -1.89 4.00; H13 4.20 -2.03 2.71; H14 3.48 -3.51 3.42; O15 1.79 -1.13 1.85; C16 -0.16 -0.59 4.01; H17 0.38 -1.54 4.05; C18 0.60 0.59 3.94; H19 1.70 0.50 3.90; C20 0.06 1.92 4.39; H21 0.83 2.68 4.25; H22 -0.13 1.87 5.48; C23 -1.22 2.32 3.63; H24 -2.12 2.17 4.26; H25 -1.19 3.40 3.40; C26 -1.41 1.56 2.34; H27 -1.38 2.18 1.44; C28 -2.09 0.34 2.20; H29 -2.57 0.13 1.23; C30 -2.60 -0.50 3.34; H31 -2.81 -1.50 2.95; H32 -3.57 -0.10 3.69; C33 -1.59 -0.61 4.50; H34 -1.78 -1.54 5.06; H35 -1.74 0.22 5.22; Rh(s) -0.78 0.14 -0.85; Rh(s) 1.06 1.90 -0.08; Rh(s) 1.60 -0.76 -0.15; Rh(s) -0.27 -2.52 -0.83; Rh(s) 2.26 -3.40 0.08; O(l) 4.55 -0.27 1.41; O(l) -0.85 -6.53 1.40; O(l) 1.94 3.27 2.39"}, "run_times": ["a search for a fragment's layers with the learned potential PET-MAD (192 atoms): 8,826 s on 16 vCPUs (AMD EPYC).", "anneals by molecular dynamics, and relaxations with a learned potential, and not DFT (146 atoms): 90 s on one shared H100.", "relaxations with a learned potential, and not DFT, 2 runs (146 to 181 atoms): 2 to 5 s each on one shared H100.", "rev-vdW-DF2 relaxation of a slab in our DFT code, 11 runs (146 to 181 atoms): 480 to 2,126 s each on 16 vCPUs (AMD EPYC, Intel Xeon).", "rev-vdW-DF2 single point on a slab in our DFT code, with a search for lower electronic states, 8 runs (146 to 181 atoms): 87 to 3,274 s each on 16 vCPUs (AMD EPYC, Intel Xeon).", "a search for a fragment's poses with the learned potential PET-MAD (155 atoms): 2,779 s on 16 vCPUs (AMD EPYC).", "a search for a fragment's poses among spectators with the learned potential PET-MAD (181 atoms): 2,994 s on 16 vCPUs (Intel Xeon).", "a search for spectators' places around a held fragment with the learned potential PET-MAD (181 atoms): 422 s on 16 vCPUs (Intel Xeon).", "r²SCAN+rVV10 single point on a slab in our DFT code, with a search for lower electronic states, 4 runs (146 to 181 atoms): 292 to 1,471 s each on 16 vCPUs (AMD EPYC, Intel Xeon).", "optB88-vdW single point on a slab in our DFT code, with a search for lower electronic states, 4 runs (146 to 181 atoms): 104 to 727 s each on 16 vCPUs (AMD EPYC, Intel Xeon).", "RPBE single point on a slab in our DFT code, with a search for lower electronic states, 4 runs (146 to 181 atoms): 108 to 471 s each on 16 vCPUs (AMD EPYC, Intel Xeon).", "rev-vdW-DF2 force constants of an adsorbate by finite differences in our DFT code, 6 runs (181 atoms): 1,876 to 7,297 s each on 16 vCPUs (AMD EPYC, Intel Xeon).", "rev-vdW-DF2 relaxation with a molecule's height held in our DFT code, with the learned potential PET-MAD choosing the steps (181 atoms): 5,101 s on 16 vCPUs (Intel Xeon)."]}